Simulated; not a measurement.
{"formula": "Sc2Mg2AuHgZn2", "space_group": "P-4m2", "property": "plasma frequency and Fermi velocity", "method": {"name": "r²SCAN", "program": "The DFT code and BoltzTraP2 26.3.1", "known_error": "In our tests on 28 metals, its plasma frequencies missed the measured ones by 13% in the median and were mostly too high, most of all in the magnets Fe and FeSn, at 1.7 and 2.6 times the measured."}, "notes": ["BoltzTraP2 interpolated the bands from 144 irreducible k-points. The sums over the Fermi surface are at 300 K, without spin–orbit coupling. The plasma frequency is Drude's, unscreened. All electrons are taken to have one mean free path λ, which isn't calculated. Correlations that make electrons heavier are left out."], "structure": {"cell": {"a": 4.711, "c": 6.64}, "sites": [["Sc", "2g", 0, 0.5, 0.2428], ["Mg", "2g", 0, 0.5, 0.7565], ["Au", "1a", 0, 0, 0], ["Hg", "1c", 0.5, 0.5, 0.5], ["Zn", "1b", 0.5, 0.5, 0], ["Zn", "1d", 0, 0, 0.5]], "relaxed_in": "r²SCAN", "starting_structure": "a calculated one from the Open Quantum Materials Database"}, "values": {"plasma_frequency_eV": 4.76, "rms_fermi_velocity_1e5_m_per_s": 7.25, "resistivity_times_mean_free_path_1e-16_ohm_m2": 16.9, "lowest_plasma_frequency_eV": 4.35, "highest_plasma_frequency_eV": 4.95, "resistivity_times_mean_free_path_along_best_axis_1e-16_ohm_m2": 15.6, "resistivity_times_mean_free_path_along_worst_axis_1e-16_ohm_m2": 20.5}, "ground_state": {"method": "r²SCAN", "program": "dft", "energy_above_hull_meV_per_atom": 5, "magnetic_order": "none"}, "notes_on_the_results": {"notes": ["The plasma frequency is 4.95 eV in the ab plane and 4.35 along c, with a root mean square of 4.76. On their own k-mesh, these sums have 0.30 states per eV and atom at the Fermi level.", "The resistivity times λ is 15.6 × 10⁻¹⁶ Ω m² in the ab plane and 20.5 along c, with a harmonic mean of 16.9."]}, "run_times": {"this_property": ["r²SCAN single point with band energies, 2 runs (8 atoms, 294 k-points): 24 s (bands at 60 k-points) and 37 s (bands at 144 k-points) on 4 vCPUs (Intel Xeon).", "r²SCAN single point with band energies (8 atoms, 294 k-points, bands at 320 k-points): 40 s on 16 vCPUs (Intel Xeon).", "BoltzTraP2, band interpolation and Boltzmann transport, 2 runs (8 atoms): 8 s (5 bands, 60 irreducible k-points) and 8 s (6 bands, 144 irreducible k-points) on 4 vCPUs (Intel Xeon).", "Together these used 16 vCPU-minutes."]}}